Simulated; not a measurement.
{"formula": "YCuAl", "space_group": "Pnma", "property": "Bader charges", "method": {"name": "r²SCAN, with Bader's analysis of the density", "program": "our DFT code", "known_error": "In our tests on over 100 crystals, our DFT code's and VASP's mean charges of an element differed by 0.01 e in the median, and by about 0.3 e at most, in perchlorates, where our DFT code's match a calculation with all the electrons."}, "notes": ["A Bader charge is not an oxidation state: in a salt it's usually smaller, and in an alloy it also counts how the atoms share the space.", "Our own script averages the atoms' charges, and gives any maximum of the density on a bond between two like atoms of a non-metal or metalloid to those atoms.", "Electrons between the atoms, as in an electride, count as an atom's unless the density has a maximum there."], "values": {"mean_charges_e": {"Y": 1.59, "Cu": -1.84, "Al": 0.24}, "mean_basin_volumes_Å3": {"Y": 16.3, "Cu": 24.4, "Al": 16.9}}, "structure": {"cell": {"a": 7.095, "b": 4.365, "c": 7.444}, "sites": [["Y", "4c", 0.0113, 0.25, 0.1984], ["Cu", "4c", 0.299, 0.25, 0.9098], ["Al", "4c", 0.1786, 0.25, 0.5815]], "relaxed_in": "r²SCAN", "starting_structure": "a calculated one from the Alexandria database"}, "ground_state": {"method": "r²SCAN", "program": "our DFT code", "energy_above_hull_meV_per_atom": 25, "magnetic_order": "none"}, "notes_on_the_results": {"notes": ["The remaining notes are on the crystal's structure and ground state.", "The crystal lies 25 meV per atom above another structure of this formula, one from the Materials Project in space group P-62m."]}, "run_times": {"this_property": ["Our DFT code, r²SCAN single point with Bader charges (12 atoms, 400 k-points): 17 s on 16 vCPUs (AMD EPYC)."]}}